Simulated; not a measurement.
{"formula": "C13H22O3", "space_group": "P2_1", "property": "band gap", "method": {"name": "HSE06, without phonons or spin–orbit coupling, but for the values that name the coupling", "program": "dft", "known_error": "In our tests on crystals of molecules or rare-gas atoms, HSE06's gap was 2 to 4.6 eV narrower than our G₀W₀'s and 3.8 narrower than one measured band gap, though 0.3 above one edge of absorption."}, "notes": ["Coordinates of k are in the reciprocal axes of the conventional cell."], "values": {"band_gap_eV": 6.36, "gap_type": "indirect, but nearly direct", "valence_top_at": "zone-boundary point k = (0.5, 0, 0)", "conduction_bottom_at": "zone-boundary point k = (0, 0.5, 0)", "least_direct_gap_eV": 6.38, "least_direct_gap_at": "zone-boundary point k = (0.5, 0, 0)", "band_gap_with_spin_orbit_eV": 6.36}, "structure": {"cell": {"a": 8.267, "b": 7.103, "c": 9.847, "beta": 105.72}, "sites": [["C", "2a", 0.0079, 0, 0.3708], ["C", "2a", 0.0938, 0.7922, 0.7614], ["C", "2a", 0.1024, 0.4938, 0.8919], ["C", "2a", 0.1266, 0.5798, 0.7556], ["C", "2a", 0.1615, 0.2914, 0.9169], ["C", "2a", 0.3107, 0.5486, 0.7452], ["C", "2a", 0.3241, 0.6087, 0.5988], ["C", "2a", 0.3342, 0.2064, 0.6741], ["C", "2a", 0.3363, 0.7404, 0.2655], ["C", "2a", 0.347, 0.282, 0.925], ["C", "2a", 0.3922, 0.3517, 0.7919], ["C", "2a", 0.4062, 0.5457, 0.2786], ["C", "2a", 0.4121, 0.8618, 0.17], ["H", "2a", -0.0008, 0.3473, 0.6192], ["H", "2a", 0.0305, 0.0066, 0.1106], ["H", "2a", 0.0012, 0.5622, 0.5302], ["H", "2a", 0.0284, 0.317, 0.2191], ["H", "2a", 0.0883, 0.1984, 0.834], ["H", "2a", 0.0923, 0.8623, 0.6625], ["H", "2a", 0.1328, 0.0337, 0.3597], ["H", "2a", 0.1417, 0.2407, 0.0159], ["H", "2a", 0.1723, 0.5783, 0.9822], ["H", "2a", 0.1905, 0.8595, 0.8455], ["H", "2a", 0.2047, 0.1635, 0.6607], ["H", "2a", 0.1999, 0.731, 0.2272], ["H", "2a", 0.2509, 0.5152, 0.5169], ["H", "2a", 0.2708, 0.7499, 0.5757], ["H", "2a", 0.3485, 0.2563, 0.5733], ["H", "2a", 0.3684, 0.8024, 0.3711], ["H", "2a", 0.3876, 0.6481, 0.8213], ["H", "2a", 0.362, 0.8132, 0.0613], ["H", "2a", 0.3693, 1.0064, 0.1735], ["H", "2a", 0.396, 0.1388, 0.9479], ["H", "2a", 0.4153, 0.3689, 1.0143], ["H", "2a", 0.4471, 0.208, 0.3589], ["O", "2a", 0.3246, 0.4011, 0.2715], ["O", "2a", 0.4285, 0.0322, 0.706], ["O", "2a", 0.4902, 0.6054, 0.5838]], "relaxed_in": "r²SCAN+rVV10", "starting_structure": "a measured one from the Crystallography Open Database"}, "ground_state": {"method": "r²SCAN+rVV10", "program": "dft", "energy_above_hull_meV_per_atom": 107, "band_gap_eV": 5.07, "magnetic_order": "none"}, "notes_on_the_results": {"notes": ["Spin–orbit coupling doesn't change the gap in r²SCAN on this structure, and so is taken not to change HSE06's.", "The remaining notes are on the crystal's structure and ground state.", "Its volume ends 5% smaller than in the measured structure from which it began. The calculation leaves out thermal and zero-point expansion."]}, "run_times": {"this_property": ["HSE06 single point with band energies (76 atoms, 12 k-points, bands at 6 k-points): 37 s on 16 vCPUs (AMD EPYC).", "r²SCAN single point, 2 runs (76 atoms): 8 s (18 k-points) and 24 s (72 k-points) on 16 vCPUs (AMD EPYC).", "r²SCAN single point with band energies, 3 runs (76 atoms, 18 k-points): from 14 s (bands at 21 k-points) to 29 s (bands at 56 k-points) on 16 vCPUs (AMD EPYC), summing to 59 s.", "r²SCAN+SOC single point with band energies (76 atoms, 18 k-points, with a search for the band edges over many further k-points): 2.0 min on 16 vCPUs (AMD EPYC).", "Together these used 66 vCPU-minutes.", "Of these, the runs added for a study of the band edges with spin–orbit coupling (methods run: r²SCAN, r²SCAN+SOC) used 56 vCPU-minutes.", "A calculation may also rest on runs that weren't added for it."]}}